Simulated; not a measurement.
{"formula": "Bi2Se3", "space_group": "C2/m", "property": "surface energy and band edges", "of": {"face": "(1 0 0)", "termination": "Se, with Bi at 1.33 Å and Se at 3.10 Å beneath it as cut"}, "method": {"name": "r²SCAN+rVV10 on a slab, with HSE06 for the band edges that are marked so", "program": "dft", "known_error": "In our tests on ten faces, ionisation energies were on average 0.4 eV off in HSE06 and 0.8 in r²SCAN, and up to 1.1 and 1.7 too low (MgO), and seven faces' affinities 0.3 and 0.4 eV off on average, and up to 0.9 and 1.2; the surface energy is untested."}, "notes": ["Layers, chains or molecules can stay where the learned potential left them, with forces under the limit, so the outer atoms' moves are unsure.", "The cut isn't flat, but goes round some atoms.", "The cut breaks no bond between nearest neighbours.", "The slab is bare and stoichiometric. A learned potential (PET-OMat) chose its cut and starting positions, from which r²SCAN+rVV10 relaxed it, with its middle held. A reconstruction may have been missed.", "The remaining notes are on the crystal's structure and ground state.", "The ground state's two gaps alone don't show whether spin–orbit coupling has inverted the bands.", "Without spin–orbit coupling, the gap in r²SCAN+rVV10 of a compound of Pb, Bi or Po can be far wider than the real one, as it is in PbTe and Bi₂Te₃.", "With spin–orbit coupling a gap in r²SCAN+rVV10 is usually too narrow, unless the bands are inverted, so it needn't be nearer the real one than the gap without."], "caution": "Some of these results are doubtful; see the notes after them.", "structure": {"cell": {"a": 14.923, "b": 4.044, "c": 9.557, "beta": 93.8}, "sites": [["Bi", "4i", 0.0217, 0, 0.2916], ["Bi", "4i", 0.2331, 0, 0.6989], ["Se", "4i", 0.1705, 0, 0.1391], ["Se", "4i", 0.3597, 0, 0.5049], ["Se", "4i", 0.4323, 0, 0.1439]], "relaxed_in": "r²SCAN+rVV10", "starting_structure": "a calculated one from the Materials Cloud three-dimensional crystals database, as copied in the data set Massive Atomic Diversity", "slab": {"atoms": 30, "thickness_A": 22.3, "surface_cell": {"a": 4.04, "b": 9.56, "gamma": 90.0}}}, "values": {"surface_energy_J_per_m2": 0.32, "ionisation_energy_eV": 5.57, "electron_affinity_eV": 4.97, "ionisation_energy_hse06_eV": 5.73, "electron_affinity_hse06_eV": 4.88, "gap_at_face_eV": 0.6, "tensile_surface_stress_averaged_over_directions_N_per_m": 0.3, "outer_atoms_move_out_from_slab_middle_A": {"Se": -0.16}}, "ground_state": {"method": "r²SCAN+rVV10", "program": "dft", "energy_above_hull_meV_per_atom": 62, "magnetic_order": "none"}, "notes_on_the_results": {"notes": ["The values leave out spin–orbit coupling, which takes the crystal's gap from 0.60 to 0.37 eV, and can move both band edges. If it inverts the bands, the real face may have states that cross the gap.", "The remaining notes are on the crystal's structure and ground state.", "The crystal lies 62 meV per atom above another structure of this formula, a measured one (COD 9011965) in space group R-3m."]}, "run_times": {"this_property": ["The learned potential PET-OMat, first guess at the structure, which DFT may not use (10 atoms): 10 s on 4 vCPUs (AMD EPYC).", "The learned potential PET-OMat, screening and relaxations of candidate slabs, 3 runs (at most 128 atoms): from 2.0 min (1 face) to 7.5 min (16 faces) on 16 vCPUs (AMD EPYC), summing to 12 min.", "r²SCAN+rVV10 relaxation in a fixed cell, 6 runs (cell with vacuum): from 23 s (30 atoms, 18 k-points, 2 steps) to 5.5 min (60 atoms, 12 k-points, 9 steps) on 16 vCPUs (AMD EPYC), summing to 9.9 min.", "r²SCAN+rVV10 single point, 9 runs: from 9 s (20 atoms, 12 k-points, cell with vacuum) to 74 s (60 atoms, 14 k-points, cell with vacuum) on 16 vCPUs (AMD EPYC), summing to 3.8 min.", "r²SCAN+rVV10 single point, 3 runs: from 20 s (10 atoms, 105 k-points) to 28 s (20 atoms, 8 k-points, cell with vacuum) on 4 vCPUs (AMD EPYC), summing to 71 s.", "r²SCAN+rVV10 single point with band energies, 3 runs (cell with vacuum): from 36 s (30 atoms, 21 k-points, bands at 21 k-points) to 2.2 min (60 atoms, 14 k-points, bands at 14 k-points) on 16 vCPUs (AMD EPYC), summing to 3.5 min.", "r²SCAN+rVV10 single point with band energies, 2 runs (10 atoms, bands at 1 k-point): 11 s (60 k-points) and 13 s (81 k-points) on 4 vCPUs (AMD EPYC).", "HSE06 single point with band energies (10 atoms, 60 k-points, bands at 6 k-points): 41 s on 16 vCPUs (AMD EPYC).", "HSE06 single point, 2 runs (20 atoms, cell with vacuum): 6.7 min (12 k-points) and 7.7 min (8 k-points) on 16 vCPUs (AMD EPYC).", "HSE06 single point (40 atoms, 4 k-points, cell with vacuum): 21 min on 32 vCPUs (AMD EPYC).", "Together these used 23 vCPU-hours.", "These runs were for 3 cuts of its faces together."]}}